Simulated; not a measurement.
{"material": "amorphous Nd₀.₆Al₀.₄O₁.₅ on InAlAs₂", "family": "amorphous insulators on silicon, germanium and other cubic channels", "design": {"channel": "InAlAs2", "host": "Nd", "guest": "Al", "share": 0.4, "nitrogen": 0}, "what": "one cell of amorphous Nd₀.₆Al₀.₄O₁.₅", "formula": "Al16Nd24O60", "method": "Quenched from the melt with the learned potential PET-MAD, which also gave the vibrations, and relaxed with its cell in r²SCAN (our DFT code). The gap with vibrations is from one snapshot, so its difference from the gap at rest is noisy. A gap is at Γ. It passes over one filled level for every 20 anions, and up to as many empty ones that are spread over fewer than ten atoms. The optical permittivity is from r²SCAN in VASP.", "check_against_measurements": {"summary": "This method failed its check, against internal photoemission from one group on 12 channels and photoemission from seven groups on silicon. Between channels, a change in the insulator's conduction edge over the channel's valence edge was 0.68 eV off (root mean square), where 0.5 was allowed and predicting no change gives 0.70. A change of insulator was 0.69 eV off for electrons, against 0.64, and 0.87 for holes, against 0.92. Without silica, both were about twice as far off as predicting no change. Against internal photoemission, the conduction edges of insulators other than silica lay 0.5 eV too low on silicon, on average, and 0.5 eV too high on germanium. Barriers for holes were 0.7 eV too high on average, and Al₂O₃'s and HfO₂'s on silicon 0.9 to 2.3 eV too high. Nine of the alloy channels weren't compared, SiGe among them. The channel's gap, which the barrier for electrons subtracts, is unchecked, as are the density, the permittivity and the bonds.", "properties": {}}, "known_limit": "Where our DFT code holds a lanthanide's 4f shell in the core, it uses pslibrary's PAW files with an added f projector. That projector was set by agreement with VASP, so a repeat in VASP isn't wholly independent.", "caveats": ["The learned potential treated Nd as La. DFT has Nd with its 4f shell in the core, so the edges leave out any 4f levels.", "By our own rule, a cell is partly crystallised if its cations' strongest Bragg peak is over half a perfect crystal's. Glassy ones have 0.15 to 0.4 of it, and some lie between.", "The hybrid's gaps of these glasses can miss those of real films by about 2 eV either way. Silica's is 9.9 eV against a measured 8.9 (Afanas'ev and Stesmans, 2000)."], "quench_ps": 13.8, "partly_crystallised": false, "density_g_cm3": 5.572, "optical_permittivity_zz": 3.565, "gap_ev": {"r2scan": 4.154, "hse06": 5.17, "dielectric_dependent_pbe0": 6.183, "dielectric_dependent_pbe0_with_vibrations": 6.08}, "cations": {"Al": {"anions_around": 4.438, "median_bond_angstrom": 1.8}, "Nd": {"anions_around": 6.75, "median_bond_angstrom": 2.426}}, "largest_force_left_ev_angstrom": 0.014, "structure_from_learned_potential": {"lattice_angstrom": [[11.479, 0.0, 0.0], [0.0, 11.479, 0.0], [0.0, 0.0, 11.479]], "sites_fractional": [["O", 0.4799, 0.7587, 0.4391], ["Al", 0.7411, 0.0314, 0.6872], ["Nd", 0.7118, 0.7537, 0.8207], ["Al", 0.189, 0.6951, 0.0043], ["O", 0.1818, 0.9925, 0.0352], ["O", 0.9807, 0.1223, 0.9622], ["O", 0.1501, 0.5603, 0.0633], ["Al", 0.7956, 0.8831, 0.094], ["Al", 0.4145, 0.6499, 0.8101], ["Nd", 0.3174, 0.1526, 0.6532], ["O", 0.6087, 0.1563, 0.31], ["O", 0.9734, 0.4767, 0.461], ["Al", 0.1148, 0.7083, 0.7319], ["Nd", 0.2928, 0.4012, 0.9841], ["O", 0.9115, 0.3267, 0.6793], ["O", 0.6395, 0.9399, 0.7544], ["O", 0.496, 0.3517, 0.1889], ["O", 0.6434, 0.8567, 0.0997], ["Nd", 0.8292, 0.5108, 0.607], ["O", 0.2135, 0.6363, 0.4868], ["Nd", 0.6081, 0.2604, 0.5114], ["Al", 0.1388, 0.0235, 0.3856], ["O", 0.1696, 0.2909, 0.6106], ["O", 0.9935, 0.3318, 0.2464], ["O", 0.4533, 0.969, 0.1929], ["Nd", 0.9878, 0.5172, 0.915], ["O", 0.1658, 0.4376, 0.8233], ["Nd", 0.4565, 0.7774, 0.0531], ["O", 0.087, 0.8303, 0.6406], ["Al", 0.5145, 0.4937, 0.2469], ["O", 0.6706, 0.3941, 0.726], ["O", 0.4179, 0.9752, 0.6373], ["Nd", 0.3289, 0.2929, 0.3152], ["O", 0.0909, 0.968, 0.2528], ["O", 0.026, 0.5963, 0.6796], ["O", 0.8773, 0.9578, 0.6843], ["O", 0.283, 0.229, 0.1237], ["Al", 0.6015, 0.2402, 0.1817], ["O", 0.4338, 0.926, 0.8943], ["O", 0.4171, 0.1792, 0.4646], ["O", 0.2608, 0.9536, 0.4394], ["Nd", 0.6693, 0.4792, 0.9975], ["Nd", 0.3742, 0.087, 0.0058], ["O", 0.7515, 0.1568, 0.7775], ["Nd", 0.0873, 0.1724, 0.1406], ["O", 0.2749, 0.211, 0.8658], ["Al", 0.9748, 0.6943, 0.171], ["O", 0.6896, 0.0711, 0.5469], ["O", 0.6519, 0.9295, 0.3227], ["Al", 0.609, 0.9958, 0.1777], ["O", 0.9432, 0.5434, 0.144], ["O", 0.7054, 0.6598, 0.6462], ["Nd", 0.6746, 0.7291, 0.3025], ["O", 0.8309, 0.3465, 0.9088], ["O", 0.6595, 0.5362, 0.2145], ["O", 0.0487, 0.7919, 0.0742], ["O", 0.8369, 0.8992, 0.9503], ["O", 0.583, 0.1234, 0.079], ["O", 0.8147, 0.6521, 0.4104], ["Al", 0.5185, 0.3886, 0.7672], ["O", 0.4756, 0.7587, 0.7144], ["O", 0.8462, 0.7754, 0.1887], ["O", 0.8213, 0.247, 0.4182], ["O", 0.4371, 0.5175, 0.7231], ["O", 0.4454, 0.6094, 0.175], ["Nd", 0.3131, 0.8044, 0.5672], ["Nd", 0.0257, 0.9356, 0.8971], ["Nd", 0.0063, 0.6852, 0.4672], ["Nd", 0.2719, 0.6245, 0.2894], ["O", 0.2602, 0.7777, 0.1264], ["Al", 0.7888, 0.3035, 0.7679], ["Nd", 0.5435, 0.5982, 0.5497], ["O", 0.1005, 0.0574, 0.7251], ["Al", 0.0184, 0.9718, 0.6274], ["O", 0.2637, 0.674, 0.7191], ["Al", 0.0716, 0.4441, 0.1613], ["O", 0.0832, 0.3513, 0.0301], ["O", 0.729, 0.3081, 0.133], ["Al", 0.152, 0.886, 0.1423], ["Nd", 0.2244, 0.4838, 0.6376], ["O", 0.0152, 0.0227, 0.482], ["Nd", 0.0744, 0.2449, 0.814], ["O", 0.0944, 0.7234, 0.8795], ["O", 0.7845, 0.0245, 0.1599], ["O", 0.5027, 0.382, 0.9179], ["O", 0.2016, 0.4405, 0.2511], ["O", 0.4373, 0.4826, 0.3807], ["O", 0.4672, 0.2836, 0.6721], ["Nd", 0.8045, 0.0546, 0.376], ["O", 0.8072, 0.5979, 0.9064], ["O", 0.1587, 0.1724, 0.3525], ["O", 0.0736, 0.6945, 0.2869], ["Nd", 0.0181, 0.2815, 0.468], ["Nd", 0.4723, 0.9902, 0.4042], ["Al", 0.4911, 0.9092, 0.7539], ["O", 0.6767, 0.4517, 0.4777], ["Nd", 0.8196, 0.431, 0.3007], ["O", 0.3251, 0.6541, 0.9372], ["O", 0.5532, 0.6513, 0.9067], ["Nd", 0.7814, 0.1552, 0.9908]]}, "structure_after_r2scan": {"lattice_angstrom": [[11.208, 0.004, -0.356], [0.004, 11.348, -0.001], [-0.356, -0.001, 11.384]], "sites_fractional": [["O", 0.4511, 0.7596, 0.4478], ["Al", 0.7338, 0.0248, 0.6824], ["Nd", 0.7032, 0.7468, 0.831], ["Al", 0.191, 0.6976, 0.9844], ["O", 0.1722, 0.9983, 0.0402], ["O", 0.9716, 0.1411, 0.9532], ["O", 0.0758, 0.6131, 0.0413], ["Al", 0.8227, 0.8748, 0.0947], ["Al", 0.4026, 0.6382, 0.8104], ["Nd", 0.3124, 0.1467, 0.5969], ["O", 0.6204, 0.1289, 0.2994], ["O", 0.0129, 0.4734, 0.4887], ["Al", 0.1, 0.7199, 0.7295], ["Nd", 0.2978, 0.392, 0.9867], ["O", 0.9142, 0.3516, 0.7117], ["O", 0.6362, 0.932, 0.751], ["O", 0.5104, 0.3472, 0.2163], ["O", 0.6564, 0.8446, 0.1023], ["Nd", 0.8296, 0.5182, 0.5925], ["O", 0.2204, 0.6318, 0.4792], ["Nd", 0.6081, 0.2592, 0.5072], ["Al", 0.1425, 0.0319, 0.3888], ["O", 0.1656, 0.2879, 0.6233], ["O", 0.0304, 0.3258, 0.2648], ["O", 0.4619, 0.9486, 0.1931], ["Nd", 0.969, 0.4912, 0.8953], ["O", 0.1638, 0.4329, 0.8299], ["Nd", 0.4631, 0.7702, 0.058], ["O", 0.076, 0.8188, 0.6074], ["Al", 0.5472, 0.4862, 0.2881], ["O", 0.66, 0.3893, 0.6928], ["O", 0.403, 0.9755, 0.6507], ["Nd", 0.3251, 0.3097, 0.312], ["O", 0.0915, 0.0003, 0.248], ["O", 0.0031, 0.6011, 0.705], ["O", 0.877, 0.9579, 0.6795], ["O", 0.2863, 0.2265, 0.1338], ["Al", 0.6065, 0.2297, 0.1831], ["O", 0.4381, 0.9126, 0.9062], ["O", 0.4333, 0.1746, 0.4377], ["O", 0.2671, 0.9571, 0.443], ["Nd", 0.6635, 0.4779, 0.0023], ["Nd", 0.3642, 0.0701, 0.0152], ["O", 0.7462, 0.1568, 0.767], ["Nd", 0.087, 0.1731, 0.1252], ["O", 0.2749, 0.2104, 0.892], ["Al", 0.9935, 0.6944, 0.1491], ["O", 0.6764, 0.0636, 0.5384], ["O", 0.6667, 0.91, 0.3316], ["Al", 0.6214, 0.9849, 0.1806], ["O", 0.9795, 0.5525, 0.228], ["O", 0.7001, 0.6506, 0.6554], ["Nd", 0.6903, 0.7153, 0.291], ["O", 0.7954, 0.3483, 0.9136], ["O", 0.6814, 0.5219, 0.2011], ["O", 0.9969, 0.8426, 0.0733], ["O", 0.8129, 0.918, 0.9423], ["O", 0.5779, 0.1157, 0.0744], ["O", 0.8266, 0.6336, 0.4252], ["Al", 0.5081, 0.3803, 0.7531], ["O", 0.4655, 0.7526, 0.719], ["O", 0.8546, 0.7521, 0.1944], ["O", 0.8172, 0.2571, 0.4318], ["O", 0.4245, 0.5121, 0.712], ["O", 0.4935, 0.6313, 0.2217], ["Nd", 0.3007, 0.8069, 0.5758], ["Nd", 0.0072, 0.95, 0.8944], ["Nd", 0.0225, 0.6727, 0.4191], ["Nd", 0.306, 0.6479, 0.2978], ["O", 0.2559, 0.7849, 0.1025], ["Al", 0.7784, 0.3069, 0.7663], ["Nd", 0.5258, 0.5994, 0.555], ["O", 0.1068, 0.0461, 0.7182], ["Al", 0.0156, 0.9655, 0.6175], ["O", 0.2492, 0.6709, 0.7239], ["Al", 0.0815, 0.4477, 0.1735], ["O", 0.0732, 0.3691, 0.0375], ["O", 0.7414, 0.2911, 0.1418], ["Al", 0.1359, 0.8859, 0.1512], ["Nd", 0.1874, 0.4889, 0.6375], ["O", 0.0109, 0.0308, 0.475], ["Nd", 0.0914, 0.2343, 0.8042], ["O", 0.1108, 0.7753, 0.87], ["O", 0.7956, 0.017, 0.1656], ["O", 0.5009, 0.3778, 0.9062], ["O", 0.2349, 0.4751, 0.2029], ["O", 0.4219, 0.4845, 0.3887], ["O", 0.4598, 0.2722, 0.6548], ["Nd", 0.8045, 0.0539, 0.3783], ["O", 0.8086, 0.6045, 0.937], ["O", 0.1868, 0.1802, 0.402], ["O", 0.1079, 0.7545, 0.2586], ["Nd", 0.0232, 0.2745, 0.4715], ["Nd", 0.4862, 0.9764, 0.4018], ["Al", 0.4852, 0.906, 0.7633], ["O", 0.6498, 0.4635, 0.4261], ["Nd", 0.8298, 0.4192, 0.2948], ["O", 0.3214, 0.6227, 0.9449], ["O", 0.5468, 0.6449, 0.9118], ["Nd", 0.767, 0.1429, 0.9833]]}, "run_times": ["r²SCAN and HSE06 on the channel's crystal in our DFT code (8 atoms): 322 s on 16 vCPUs (Intel Xeon).", "melt, quench and vibrations of the glass with PET-MAD, 6 runs (100 atoms): 2,372 to 2,527 s each on 4 vCPUs (AMD EPYC).", "r²SCAN relaxation of the glass in our DFT code, 6 runs (100 atoms): 138 to 593 s each on 16 vCPUs (AMD EPYC, Intel Xeon).", "levels of the glass in our DFT code, once with HSE06 and twice with dielectric-dependent PBE0, 6 runs (100 atoms): 225 to 535 s each on 16 vCPUs (AMD EPYC, Intel Xeon).", "melt and quench of the insulator on the channel with PET-MAD, 10 runs (245 atoms): 503 to 3,992 s each on 16 vCPUs (AMD EPYC, Intel Xeon).", "r²SCAN relaxation of the stack in our DFT code, 10 runs (245 atoms): 330 to 932 s each on 16 vCPUs (Intel Xeon)."]}